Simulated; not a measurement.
{"formula": "V2RuIr5", "space_group": "Pbam", "property": "Bader charges", "method": {"name": "r²SCAN, with Bader's analysis of the density", "program": "our DFT code", "known_error": "In our tests on over 100 crystals, our DFT code's and VASP's mean charges of an element differed by 0.01 e in the median, and by about 0.3 e at most, in perchlorates, where our DFT code's match a calculation with all the electrons."}, "notes": ["A Bader charge is not an oxidation state: in a salt it's usually smaller, and in an alloy it also counts how the atoms share the space.", "Our own script averages the atoms' charges, and gives any maximum of the density on a bond between two like atoms of a non-metal or metalloid to those atoms.", "Electrons between the atoms, as in an electride, count as an atom's unless the density has a maximum there.", "The values leave out spin–orbit coupling."], "values": {"mean_charges_e": {"V": 1.38, "Ru": -0.07, "Ir": -0.54}, "mean_basin_volumes_Å3": {"V": 8.5, "Ru": 13.7, "Ir": 15.9}}, "structure": {"cell": {"a": 5.38, "b": 10.763, "c": 3.8}, "sites": [["V", "4g", 0.2451, 0.1228, 0], ["Ru", "2b", 0, 0, 0.5], ["Ir", "2d", 0, 0.5, 0.5], ["Ir", "4g", 0.2483, 0.876, 0], ["Ir", "4h", 0.0006, 0.7504, 0.5]], "relaxed_in": "r²SCAN", "starting_structure": "a calculated one from the Alexandria database"}, "ground_state": {"method": "r²SCAN", "program": "our DFT code", "energy_above_hull_meV_per_atom": 10, "magnetic_order": "none"}, "run_times": {"this_property": ["Our DFT code, r²SCAN single point with Bader charges (16 atoms, 420 k-points): 23 s on 16 vCPUs (Intel Xeon)."]}}